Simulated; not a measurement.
{"formula": "Na2Ag2NpS4", "space_group": "C2/m", "property": "relaxed structure and formation energy", "method": {"name": "r²SCAN", "program": "dft", "known_error": "On compounds of Pa to Cm in our tests, with or without rVV10, it missed over 50 measured formation enthalpies by 0.07 to 0.08 eV per atom and 147 volumes by 2.2% on average."}, "notes": ["A learned potential took the relaxation's first steps, and DFT finished it. No distortion of lower symmetry was looked for, except any that an order of spins or orbitals brings, so the crystal may be unstable against one.", "The values with spin–orbit coupling rest on a further run, with no atom moved and the spins started along c. All the others leave it out. With Pa to Cm we haven't tested the coupling's effect on the formation energy against measurement, and it can differ much between functionals and between programs.", "The hull is built from a list of measured and predicted phases of these elements, in the same method. Most of those were relaxed by a learned potential and then loosely by DFT, which in a few left the potential's cell as it was.", "In our tests the cohesive energies of 22 transition metals missed by 0.4 eV per atom on average, and a compound carries its elements' errors in proportion.", "In our tests the cohesive energies of Th to Cm missed by up to 1 eV per atom.", "A label such as S1 counts that element's sites, in the structure's order.", "The formation energy is relative to bcc Na, fcc Ag, α-Np and orthorhombic S₈.", "Our list of phases has no other structure of this formula, so none was compared.", "A partly filled 5f shell has several states in r²SCAN, and a calculation can end in one that is up to 0.1 eV per atom above the lowest, with another gap and another ranking of the magnetic orders.", "The moments on neptunium are the spins alone, without the orbital moment, which opposes the spin and is usually as large or larger. The real moments on neptunium, and their order, may be quite different, or they may vanish.", "Neptunium has no stable isotope, so this crystal is radioactive.", "r²SCAN can choose the wrong magnetic order, or give one to a crystal that really has none."], "values": {"formation_energy_eV_per_atom": -1.165, "energy_above_hull_meV_per_atom": 41, "cohesive_energy_eV_per_atom": 3.84, "band_gap_eV": 1.07, "gap_is_direct": false, "least_direct_gap_eV": 1.21, "density_g_per_cm3": 5.19, "volume_Å3_per_atom": 22.27, "magnetic_order": "antiferromagnetic", "kind_of_order_is_decided_in_this_method": true, "net_moment_μB_per_formula_unit": 0.0, "formation_energy_with_spin_orbit_eV_per_atom": -1.159, "band_gap_with_spin_orbit_eV": 0.99, "dimensions_of_bonding": 3, "is_polar": false, "nearest_neighbours_Å": {"Ag–S": 2.48, "Np–S": 2.72, "Na–S": 2.86}, "neighbours": {"Na": "5 S (2 at 2.86, 2 at 2.96 and 1 at 3.04 Å) [NaS₅ square pyramid]", "Ag": "4 S (1 at 2.48, 1 at 2.61 and 2 at 2.66 Å), 2 Ag at 2.86 Å, 1 Na at 3.41 Å and 2 Np at 3.45 Å [AgS₄ tetrahedron, angles 98 to 121°]", "Np": "6 S (2 at 2.72 and 4 at 2.75 Å) and 4 Ag at 3.45 Å [NpS₆ octahedron, angles 85 to 95°]", "S1": "3 Ag (1 at 2.61 and 2 at 2.66 Å), 1 Np at 2.72 Å and 3 Na (2 at 2.86 and 1 at 3.04 Å)", "S2": "1 Ag at 2.48 Å, 2 Np at 2.75 Å and 2 Na at 2.96 Å"}, "shortest_distances_of_other_pairs_Å": {"Na–Np": 3.65, "Na–Na": 3.87}, "lowest_mixture_of_other_formulas": [{"formula": "Na2NpS3", "space_group": "C2/m", "share_of_atoms": 0.667, "formation_energy_eV_per_atom": -1.746, "structure_is_by_analogy": true}, {"formula": "Ag2S", "space_group": "Cmcm", "share_of_atoms": 0.333, "formation_energy_eV_per_atom": -0.125, "structure_is_from": "the Materials Project"}], "energy_above_that_mixture_meV_per_atom": 41}, "structure": {"cell": {"a": 14.999, "b": 4.021, "c": 7.585, "beta": 118.79}, "sites": [["Na", "4i", 0.1529, 0, 0.5466], ["Ag", "4i", 0.3257, 0, 0.0463], ["Np", "2a", 0, 0, 0], ["S", "4i", 0.2068, 0, 0.2083], ["S", "4i", 0.4863, 0, 0.7415]], "relaxed_in": "r²SCAN", "before_relaxation": {"source": "a calculated one from the Alexandria database", "space_group": "C2/m", "cell": {"a": 15.007, "b": 4.028, "c": 7.556, "beta": 118.28}, "sites": [["Na", "4i", 0.1515, 0, 0.5481], ["Ag", "4i", 0.3273, 0, 0.0469], ["Np", "2a", 0, 0, 0], ["S", "4i", 0.2058, 0, 0.2088], ["S", "4i", 0.4852, 0, 0.744]]}}, "notes_on_the_results": {"notes": ["Through its 5 S, Na shares a face with 1 Np, edges with 4 Na and 1 Ag, and corners with 9 Ag and 4 Np. Through its 4 S, Ag shares edges with 1 Na, 2 Ag and 2 Np, and corners with 9 Na, 2 Ag (Ag–S–Ag 98°) and 1 Np. Through its 6 S, Np shares faces with 2 Na, edges with 4 Ag and 2 Np, and corners with 8 Na and 2 Ag.", "Its gap is called direct or indirect in the zone of the magnetic cell, which is twice as large as the crystal's primitive cell and folds its bands. r²SCAN puts the filled 5f levels of neptunium too high and the empty ones too low, so the real gap may be much wider than r²SCAN's."]}, "run_times": {"relaxation_and_ground_state": ["The learned potential PET-OMat, first guess at the structure, which DFT may not use (9 atoms): 10 s on 4 vCPUs (Intel Xeon).", "r²SCAN single point, 8 runs: from 16 s (9 atoms, 60 k-points, light settings) to 2.2 min (18 atoms, 30 k-points, spin-polarised, light settings) on 4 vCPUs (Intel Xeon), summing to 9.1 min.", "r²SCAN single point, 7 runs (spin-polarised): from 15 s (18 atoms, 36 k-points, light settings) to 5.9 min (18 atoms, 5×5×5 k-mesh) on 16 vCPUs (Intel Xeon), summing to 11 min.", "r²SCAN relaxation, 2 runs (spin-polarised, 8 steps): 2.6 min (9 atoms, 96 k-points) and 3.1 min (18 atoms, 3×3×3 k-mesh) on 16 vCPUs (Intel Xeon).", "r²SCAN single point with band energies, 4 runs (18 atoms, spin-polarised): from 2.2 min (3×3×3 k-mesh, bands at 14 k-points) to 9.6 min (5×5×5 k-mesh, bands at 29 k-points) on 16 vCPUs (Intel Xeon), summing to 24 min.", "r²SCAN+SOC single point with band energies (18 atoms, 3×3×3 k-mesh, bands at 14 k-points): 18 min on 16 vCPUs (Intel Xeon).", "Together these used 16 vCPU-hours."]}}